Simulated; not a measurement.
{"series": "dissociative adsorption, as the crystal changes (reaction: SiH₂Cl₂(g) → SiHCl₂* + H*; face: (001)-2×1; cover of the other sites: none; site: the two atoms of one dimer; strain: strained by −1.5% in its plane)", "what_changes": "the crystal", "about": "These values are gathered from the members' own records, and the series may have further members that aren't given here. A pair of members is compared in the methods that have both. The methods disagree on it if two put it in opposite orders, each by more than any stated margin, and it's otherwise too close to tell if one is within that margin. Signs are counted likewise. A percentage is null where the mean size is within the margin. Agreement between methods doesn't show that they're right.", "quantities": [{"quantity": "the barrier from the lowest earlier minimum on the surface to the saddle, in eV", "methods_and_checks": ["Plane-wave PAW DFT on slabs in the DFT code, with no zero-point terms. A learned potential proposed the structures, r²SCAN+rVV10 converged them, and any other method is a single point on those. This sort of step missed our check against measurements. Against 3 measured activation energies of hydrides' and HCl's sticking on Si(001) and Ge(001), with zero-point terms added and the lowest of our mechanisms for each, r²SCAN+rVV10 was off by 0.33 eV on average (98% of their mean size), and too low in each. On the same structures the error was 0.26 eV (77%) in HSE06-D3(BJ), 0.21 eV (62%) in rev-vdW-DF2, 0.19 eV (57%) in RPBE. An apparent activation energy of sticking is only a rough measure of the saddle's energy from the gas. RPBE has no dispersion term, so can put a state that dispersion binds, as it does a large adsorbed molecule, far too high. The methods' agreement is therefore also counted without it."], "members": [{"member": "Ge, at the two atoms of one dimer (bare Ge and bare Ge)", "r²SCAN+rVV10": 0.52, "HSE06-D3(BJ)": 0.61, "rev-vdW-DF2": 0.64, "RPBE": 0.56}, {"member": "Si, at the two atoms of one dimer (bare Si and bare Si)", "note": "Its own record lists a doubt.", "r²SCAN+rVV10": 0.23, "HSE06-D3(BJ)": 0.27, "rev-vdW-DF2": 0.32, "RPBE": 0.21}], "agreement": {"margin": 0.03, "all methods but RPBE": {"on_each_member's_sign": {"agree": 2, "disagree": 0}, "on_each_pair's_order": {"agree": 1, "disagree": 0}}, "all methods": {"on_each_member's_sign": {"agree": 2, "disagree": 0}, "on_each_pair's_order": {"agree": 1, "disagree": 0}}, "HSE06-D3(BJ) against r²SCAN+rVV10": {"on_each_member's_sign": {"agree": 2, "disagree": 0}, "on_each_pair's_order": {"agree": 1, "disagree": 0}, "mean_difference": 0.065, "mean_absolute_difference_as_percent_of_the_mean_size": 17.3, "mean_absolute_difference_in_changes_between_members_as_percent_of_their_mean_size": 17.2}, "rev-vdW-DF2 against r²SCAN+rVV10": {"on_each_member's_sign": {"agree": 2, "disagree": 0}, "on_each_pair's_order": {"agree": 1, "disagree": 0}, "mean_difference": 0.105, "mean_absolute_difference_as_percent_of_the_mean_size": 28.0, "mean_absolute_difference_in_changes_between_members_as_percent_of_their_mean_size": 10.3}, "RPBE against r²SCAN+rVV10": {"on_each_member's_sign": {"agree": 2, "disagree": 0}, "on_each_pair's_order": {"agree": 1, "disagree": 0}, "mean_difference": 0.01, "mean_absolute_difference_as_percent_of_the_mean_size": 8.0, "mean_absolute_difference_in_changes_between_members_as_percent_of_their_mean_size": 20.7}}}, {"quantity": "the largest rise on the whole way from the reactants to the products, any desorption included, in eV", "methods_and_checks": ["Plane-wave PAW DFT on slabs in the DFT code, with no zero-point terms. A learned potential proposed the structures, r²SCAN+rVV10 converged them, and any other method is a single point on those. This sort of step missed our check against measurements. Against 3 measured activation energies of hydrides' and HCl's sticking on Si(001) and Ge(001), with zero-point terms added and the lowest of our mechanisms for each, r²SCAN+rVV10 was off by 0.33 eV on average (98% of their mean size), and too low in each. On the same structures the error was 0.26 eV (77%) in HSE06-D3(BJ), 0.21 eV (62%) in rev-vdW-DF2, 0.19 eV (57%) in RPBE. An apparent activation energy of sticking is only a rough measure of the saddle's energy from the gas. RPBE has no dispersion term, so can put a state that dispersion binds, as it does a large adsorbed molecule, far too high. The methods' agreement is therefore also counted without it."], "members": [{"member": "Ge, at the two atoms of one dimer (bare Ge and bare Ge)", "r²SCAN+rVV10": 0.52, "HSE06-D3(BJ)": 0.61, "rev-vdW-DF2": 0.64, "RPBE": 0.8}, {"member": "Si, at the two atoms of one dimer (bare Si and bare Si)", "note": "Its own record lists a doubt.", "r²SCAN+rVV10": 0.23, "HSE06-D3(BJ)": 0.27, "rev-vdW-DF2": 0.32, "RPBE": 0.4}], "agreement": {"margin": 0.03, "all methods but RPBE": {"on_each_member's_sign": {"agree": 2, "disagree": 0}, "on_each_pair's_order": {"agree": 1, "disagree": 0}}, "all methods": {"on_each_member's_sign": {"agree": 2, "disagree": 0}, "on_each_pair's_order": {"agree": 1, "disagree": 0}}, "HSE06-D3(BJ) against r²SCAN+rVV10": {"on_each_member's_sign": {"agree": 2, "disagree": 0}, "on_each_pair's_order": {"agree": 1, "disagree": 0}, "mean_difference": 0.065, "mean_absolute_difference_as_percent_of_the_mean_size": 17.3, "mean_absolute_difference_in_changes_between_members_as_percent_of_their_mean_size": 17.2}, "rev-vdW-DF2 against r²SCAN+rVV10": {"on_each_member's_sign": {"agree": 2, "disagree": 0}, "on_each_pair's_order": {"agree": 1, "disagree": 0}, "mean_difference": 0.105, "mean_absolute_difference_as_percent_of_the_mean_size": 28.0, "mean_absolute_difference_in_changes_between_members_as_percent_of_their_mean_size": 10.3}, "RPBE against r²SCAN+rVV10": {"on_each_member's_sign": {"agree": 2, "disagree": 0}, "on_each_pair's_order": {"agree": 1, "disagree": 0}, "mean_difference": 0.225, "mean_absolute_difference_as_percent_of_the_mean_size": 60.0, "mean_absolute_difference_in_changes_between_members_as_percent_of_their_mean_size": 37.9}}}, {"quantity": "the saddle's energy from the gas, in eV", "methods_and_checks": ["Plane-wave PAW DFT on slabs in the DFT code, with no zero-point terms. A learned potential proposed the structures, r²SCAN+rVV10 converged them, and any other method is a single point on those. This sort of step missed our check against measurements. Against 3 measured activation energies of hydrides' and HCl's sticking on Si(001) and Ge(001), with zero-point terms added and the lowest of our mechanisms for each, r²SCAN+rVV10 was off by 0.33 eV on average (98% of their mean size), and too low in each. On the same structures the error was 0.26 eV (77%) in HSE06-D3(BJ), 0.21 eV (62%) in rev-vdW-DF2, 0.19 eV (57%) in RPBE. An apparent activation energy of sticking is only a rough measure of the saddle's energy from the gas. RPBE has no dispersion term, so can put a state that dispersion binds, as it does a large adsorbed molecule, far too high. The methods' agreement is therefore also counted without it."], "members": [{"member": "Ge, at the two atoms of one dimer (bare Ge and bare Ge)", "r²SCAN+rVV10": 0.09, "HSE06-D3(BJ)": 0.02, "rev-vdW-DF2": 0.26, "RPBE": 0.8}, {"member": "Si, at the two atoms of one dimer (bare Si and bare Si)", "note": "Its own record lists a doubt.", "r²SCAN+rVV10": -0.23, "HSE06-D3(BJ)": -0.36, "rev-vdW-DF2": -0.14, "RPBE": 0.4}], "agreement": {"margin": 0.03, "all methods but RPBE": {"on_each_member's_sign": {"agree": 1, "disagree": 0, "too_close_to_tell": 1}, "on_each_pair's_order": {"agree": 1, "disagree": 0}}, "all methods": {"on_each_member's_sign": {"agree": 0, "disagree": 1, "too_close_to_tell": 1}, "on_each_pair's_order": {"agree": 1, "disagree": 0}}, "HSE06-D3(BJ) against r²SCAN+rVV10": {"on_each_member's_sign": {"agree": 1, "disagree": 0, "too_close_to_tell": 1}, "on_each_pair's_order": {"agree": 1, "disagree": 0}, "mean_difference": -0.1, "mean_absolute_difference_as_percent_of_the_mean_size": 62.5, "mean_absolute_difference_in_changes_between_members_as_percent_of_their_mean_size": 18.7}, "rev-vdW-DF2 against r²SCAN+rVV10": {"on_each_member's_sign": {"agree": 2, "disagree": 0}, "on_each_pair's_order": {"agree": 1, "disagree": 0}, "mean_difference": 0.13, "mean_absolute_difference_as_percent_of_the_mean_size": 81.2, "mean_absolute_difference_in_changes_between_members_as_percent_of_their_mean_size": 25.0}, "RPBE against r²SCAN+rVV10": {"on_each_member's_sign": {"agree": 1, "disagree": 1}, "on_each_pair's_order": {"agree": 1, "disagree": 0}, "mean_difference": 0.67, "mean_absolute_difference_as_percent_of_the_mean_size": 418.8, "mean_absolute_difference_in_changes_between_members_as_percent_of_their_mean_size": 25.0}}}, {"quantity": "the adsorption energy, in eV", "methods_and_checks": ["Plane-wave PAW DFT on slabs in the DFT code, with no zero-point terms. A learned potential proposed the structures, r²SCAN+rVV10 converged them, and any other method is a single point on those. This sort of step missed our check against measurements. Against 3 measured activation energies of hydrides' and HCl's sticking on Si(001) and Ge(001), with zero-point terms added and the lowest of our mechanisms for each, r²SCAN+rVV10 was off by 0.33 eV on average (98% of their mean size), and too low in each. On the same structures the error was 0.26 eV (77%) in HSE06-D3(BJ), 0.21 eV (62%) in rev-vdW-DF2, 0.19 eV (57%) in RPBE. An apparent activation energy of sticking is only a rough measure of the saddle's energy from the gas. RPBE has no dispersion term, so can put a state that dispersion binds, as it does a large adsorbed molecule, far too high. The methods' agreement is therefore also counted without it."], "members": [{"member": "Ge, at the two atoms of one dimer (bare Ge and bare Ge)", "r²SCAN+rVV10": -0.43, "HSE06-D3(BJ)": -0.59, "rev-vdW-DF2": -0.38, "RPBE": 0.24}, {"member": "Si, at the two atoms of one dimer (bare Si and bare Si)", "note": "Its own record lists a doubt.", "r²SCAN+rVV10": -0.46, "HSE06-D3(BJ)": -0.64, "rev-vdW-DF2": -0.46, "RPBE": 0.18}], "agreement": {"margin": 0.03, "all methods but RPBE": {"on_each_member's_sign": {"agree": 2, "disagree": 0}, "on_each_pair's_order": {"agree": 0, "disagree": 0, "too_close_to_tell": 1}}, "all methods": {"on_each_member's_sign": {"agree": 0, "disagree": 2}, "on_each_pair's_order": {"agree": 0, "disagree": 0, "too_close_to_tell": 1}}, "HSE06-D3(BJ) against r²SCAN+rVV10": {"on_each_member's_sign": {"agree": 2, "disagree": 0}, "on_each_pair's_order": {"agree": 0, "disagree": 0, "too_close_to_tell": 1}, "mean_difference": -0.17, "mean_absolute_difference_as_percent_of_the_mean_size": 38.2, "mean_absolute_difference_in_changes_between_members_as_percent_of_their_mean_size": 66.7}, "rev-vdW-DF2 against r²SCAN+rVV10": {"on_each_member's_sign": {"agree": 2, "disagree": 0}, "on_each_pair's_order": {"agree": 0, "disagree": 0, "too_close_to_tell": 1}, "mean_difference": 0.025, "mean_absolute_difference_as_percent_of_the_mean_size": 5.6, "mean_absolute_difference_in_changes_between_members_as_percent_of_their_mean_size": 166.7}, "RPBE against r²SCAN+rVV10": {"on_each_member's_sign": {"agree": 0, "disagree": 2}, "on_each_pair's_order": {"agree": 0, "disagree": 0, "too_close_to_tell": 1}, "mean_difference": 0.655, "mean_absolute_difference_as_percent_of_the_mean_size": 147.2, "mean_absolute_difference_in_changes_between_members_as_percent_of_their_mean_size": 100.0}}}, {"quantity": "the reaction energy, in eV", "methods_and_checks": ["Plane-wave PAW DFT on slabs in the DFT code, with no zero-point terms. A learned potential proposed the structures, r²SCAN+rVV10 converged them, and any other method is a single point on those. This sort of step missed our check against measurements. Against 3 measured activation energies of hydrides' and HCl's sticking on Si(001) and Ge(001), with zero-point terms added and the lowest of our mechanisms for each, r²SCAN+rVV10 was off by 0.33 eV on average (98% of their mean size), and too low in each. On the same structures the error was 0.26 eV (77%) in HSE06-D3(BJ), 0.21 eV (62%) in rev-vdW-DF2, 0.19 eV (57%) in RPBE. An apparent activation energy of sticking is only a rough measure of the saddle's energy from the gas. RPBE has no dispersion term, so can put a state that dispersion binds, as it does a large adsorbed molecule, far too high. The methods' agreement is therefore also counted without it."], "members": [{"member": "Ge, at the two atoms of one dimer (bare Ge and bare Ge)", "note": "In RPBE another of its products lies lower.", "r²SCAN+rVV10": -1.76, "HSE06-D3(BJ)": -1.9, "rev-vdW-DF2": -1.39, "RPBE": -0.74}, {"member": "Si, at the two atoms of one dimer (bare Si and bare Si)", "note": "Its own record lists a doubt. In RPBE another of its products lies lower.", "r²SCAN+rVV10": -2.45, "HSE06-D3(BJ)": -2.6, "rev-vdW-DF2": -2.25, "RPBE": -1.55}], "agreement": {"margin": 0.03, "all methods but RPBE": {"on_each_member's_sign": {"agree": 2, "disagree": 0}, "on_each_pair's_order": {"agree": 1, "disagree": 0}}, "all methods": {"on_each_member's_sign": {"agree": 2, "disagree": 0}, "on_each_pair's_order": {"agree": 1, "disagree": 0}}, "HSE06-D3(BJ) against r²SCAN+rVV10": {"on_each_member's_sign": {"agree": 2, "disagree": 0}, "on_each_pair's_order": {"agree": 1, "disagree": 0}, "mean_difference": -0.145, "mean_absolute_difference_as_percent_of_the_mean_size": 6.9, "mean_absolute_difference_in_changes_between_members_as_percent_of_their_mean_size": 1.4}, "rev-vdW-DF2 against r²SCAN+rVV10": {"on_each_member's_sign": {"agree": 2, "disagree": 0}, "on_each_pair's_order": {"agree": 1, "disagree": 0}, "mean_difference": 0.285, "mean_absolute_difference_as_percent_of_the_mean_size": 13.5, "mean_absolute_difference_in_changes_between_members_as_percent_of_their_mean_size": 24.6}, "RPBE against r²SCAN+rVV10": {"on_each_member's_sign": {"agree": 2, "disagree": 0}, "on_each_pair's_order": {"agree": 1, "disagree": 0}, "mean_difference": 0.96, "mean_absolute_difference_as_percent_of_the_mean_size": 45.6, "mean_absolute_difference_in_changes_between_members_as_percent_of_their_mean_size": 17.4}}}]}